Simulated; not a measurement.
{"formula": "YbCrO3", "space_group": "Pnma", "property": "band gap and magnetic moments under pressure", "method": {"name": "r²SCAN+U (U = 1 eV on Cr), from cells of slightly less and more volume with the shape and atoms relaxed, at 0 K", "program": "dft", "known_error": "In our tests of r²SCAN on nine mostly stiff crystals without moments, the gap's dE/d ln V was on average 1.0 eV from the measured one and its dE/dP 7 meV per GPa, though a soft crystal's error per GPa can be many times that, and those tests say nothing of a magnet's slopes."}, "notes": ["The slopes leave out spin–orbit coupling, which can change them.", "The remaining notes are on the crystal's structure and ground state.", "r²SCAN binds trivalent Yb too weakly, by about 0.6 eV for each Yb atom beyond its usual error, and divalent YbCl₂ by 0.4, in our tests against measurement. It also puts Yb's filled 4f levels too high, which narrows the gap of a compound of divalent Yb or closes it.", "Beside the open 4f shell of trivalent Ce, Eu or Yb, the gap in r²SCAN+U usually opens at the 4f levels, and was 4 to 8 times too narrow in our tests on five oxides.", "r²SCAN+U can choose the wrong magnetic order, or give one to a crystal that really has none."], "caution": "Some of these results are doubtful; see the notes after them.", "values": {"gap_slope_with_pressure_meV_per_GPa": -0.1, "gap_slope_with_log_volume_eV": 0.02, "least_direct_gap_slope_with_log_volume_eV": 0.01, "log_moment_slope_with_log_volume": 0.25, "hydrostatic_bulk_modulus_GPa": 209}, "structure": {"cell": {"a": 5.492, "b": 7.489, "c": 5.202}, "sites": [["Yb", "4c", 0.0705, 0.25, 0.4782], ["Cr", "4a", 0, 0, 0], ["O", "4c", 0.4609, 0.25, 0.6137], ["O", "8d", 0.1982, 0.5584, 0.6935]], "relaxed_in": "r²SCAN+U (U = 1 eV on Cr)", "starting_structure": "a calculated one from the Materials Project"}, "ground_state": {"method": "r²SCAN+U", "program": "dft", "energy_above_hull_meV_per_atom": 0, "band_gap_eV": 0.34, "band_gap_with_spin_orbit_eV": 0.36, "magnetic_order": "antiferromagnetic", "kind_of_order_is_decided_in_this_method": false}, "notes_on_the_results": {"notes": ["With 1% less and more volume (steps of 0.01 in ln V), and the shape and atoms relaxed, in the same magnetic order, the pressure changes by +2.13 and −2.05 GPa, which is a bulk modulus of 209 GPa. Each 1% of volume changes a by 0.26%, b by 0.38% and c by 0.35%.", "The r²SCAN+U gap changes by −1 meV when squeezed and by −1 meV when stretched, so dE/d ln V is 0.02 eV and dE/dP is −0.1 meV per GPa. The two sides differ, so that slope is rough.", "The least direct gap changes by −1 meV when squeezed and by −1 meV when stretched, so its dE/d ln V is 0.01 eV and its dE/dP is −0.1 meV per GPa. The two sides differ, so that slope is rough.", "The integral of the spin density's size, which is 0.77 μB per atom, changes by −0.26% when squeezed and by +0.25% when stretched, so d ln m/d ln V is 0.25.", "Its elastic constants didn't settle whether the structure is mechanically stable, and these results are for it with its symmetry kept.", "A slope of under 1 eV in the volume is within the method's error, so even its sign is unsure.", "The remaining notes are on the crystal's structure and ground state.", "The magnetic order is undecided, since the lowest states are too close to rank with confidence.", "In its magnetic order, a distortion shifts atoms by up to 0.05 Å, which is averaged out in the structure that is given."]}, "run_times": {"this_property": ["r²SCAN+U relaxation in a fixed cell, with its SCF unconverged, 6 runs (20 atoms, 200 k-points, spin-polarised): 4.5 to 12 min each on 16 vCPUs (AMD EPYC), summing to 41 min.", "r²SCAN+U relaxation in a fixed cell, 6 runs (20 atoms, 200 k-points, spin-polarised): from 5.4 min (1 step) to 32 min (11 steps) on 32 vCPUs (AMD EPYC), summing to 92 min.", "r²SCAN+U relaxation in a fixed cell (20 atoms, 200 k-points, spin-polarised, 6 steps): 19 min on 16 vCPUs (AMD EPYC).", "r²SCAN+U single point with band energies, 3 runs (20 atoms, 200 k-points, bands at 57 k-points, spin-polarised): 4.8 to 6.6 min each on 16 vCPUs (AMD EPYC), summing to 18 min.", "Together these used 69 vCPU-hours."]}}